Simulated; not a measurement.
{"formula": "NiRuRhPt", "space_group": "I-4m2", "property": "magnetocrystalline anisotropy and orbital moments", "method": {"name": "r²SCAN with spin–orbit coupling, in the projected form, by second variation, summed by tetrahedra", "program": "dft", "known_error": "On 20 ferromagnetic metals in our tests, given their measured structures and orders, it had the measured easy direction for 16 and the anisotropy constant within a factor of two for 10, but another order can reverse its sign. r²SCAN has no unique form for spins that can tilt. On 60 random magnets with small cells, in the DFT code but with smearing, older PAW data and coarser k-meshes, the spin–orbit part in its multicollinear form, which we trust less, differed from the projected form's by a median of 21%, and had the other sign for 6. In the projected form, second variation came within 10% of self-consistent runs for 56 of the 58 of those that had both."}, "notes": ["In the calculated order, spins are opposed in half of the Ni–Ni pairs at 3.74 Å and in half at 4.62 Å. The real crystal's pattern can be another.", "With so heavy an element, second variation can be a third off a self-consistent result.", "The anisotropy is for 0 K, and includes the dipolar energy. We haven't tested the orbital moments against measurements."], "caution": "The crystal's structure or ground state is in some doubt; see the notes after the results.", "structure": {"cell": {"a": 3.745, "c": 7.573}, "sites": [["Ni", "2a", 0, 0, 0], ["Ru", "2b", 0, 0, 0.5], ["Rh", "2c", 0, 0.5, 0.25], ["Pt", "2d", 0, 0.5, 0.75]], "relaxed_in": "r²SCAN", "starting_structure": "a calculated one from the Alexandria database"}, "values": {"anisotropy_constant_MJ_per_m3": 0.17, "anisotropy_energy_meV_per_magnetic_atom": 0.055, "easy_axis": "[1 0 −0.60]", "hard_axis": "[1 0 0.41]", "direction_is_clear_of_the_k_point_error": true, "orbital_moments_μB": {"spins along [1 0 −0.60]": {"Ni": 0.039, "Ru": 0.008, "Rh": 0.003, "Pt": 0.005}, "spins along b": {"Ni": 0.03, "Ru": 0.004, "Rh": 0.002, "Pt": 0.005}}}, "ground_state": {"method": "r²SCAN", "program": "dft", "energy_above_hull_meV_per_atom": 72, "magnetic_order": "antiferromagnetic"}, "notes_on_the_results": {"notes": ["Spin–orbit coupling is added to the collinear state by second variation. In r²SCAN the spin moments within atomic spheres are Ni ±0.52, Ru ±0.07, Rh ±0.03 μB.", "The easiest direction is [1 0 −0.60]. Spins along b cost 0.055 meV per magnetic atom more, and along [1 0 0.41], the hardest, 0.138. The barrier between the first two is K = 0.167 MJ/m³, to within about 0.081 from the k-points and how they are summed. The order has less symmetry than the crystal, and this is for the domain whose spins are reversed by the shortest step along a and kept by that along b.", "In meV per magnetic atom, the energy along b less that along [1 0 −0.60] is made of +0.044 from spin–orbit coupling in second variation with smearing, +0.012 from removing the smearing and +0.000 from the dipolar fields between the atoms (without a sample's shape). Half the change in each element's spin–orbit energy is Ni −0.022, Ru +0.019, Rh −0.014, Pt +0.070. That splits what two elements cause together equally between them, and would add up to the first part if second order were exact.", "Orbital moments are means over a site's atoms, projected on orthogonalised (Löwdin) atomic orbitals, in second variation, and positive where parallel to the atom's spin.", "The dipolar part is summed over the spin density of the run without spin–orbit coupling. It leaves out each atom's field on itself, taking an atom to be all the points that lie nearest to it.", "In its projected form, r²SCAN sees the spin density only along the direction that is being tested, so a tilt of the spins away from that direction has no exchange field.", "The finest k-mesh has 3,200 points. The directions' energies are summed on it by tetrahedra, which have no smearing but converge more slowly with the k-mesh. The density, the spin and orbital moments and the elements' shares have a Gaussian smearing of 0.1 eV. The PAW data and the cutoff, of 627 eV, are the defaults of the DFT code.", "The remaining notes are on the crystal's structure and ground state.", "Only some starts reach its moments, and DFT often gives such a metal moments that the real one lacks, so this one's may not be real."]}, "run_times": {"this_property": ["r²SCAN single point (8 atoms, 400 k-points, spin-polarised): 52 s on 8 vCPUs (Intel Xeon).", "NumPy and SciPy, dipolar sum over the spin density: 3 s on 8 vCPUs (Intel Xeon).", "r²SCAN single point with force-theorem magnetic anisotropy, continued from the converged state (8 atoms, 400 k-points, 3,200-point k-mesh for the non-self-consistent bands, spin-polarised): 9.4 min on 8 vCPUs (Intel Xeon).", "Together these used 82 vCPU-minutes."]}}